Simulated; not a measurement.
{"formula": "In2CrF6", "space_group": "P-1", "property": "band gap", "method": {"name": "HSE06, without phonons or spin–orbit coupling", "program": "dft", "known_error": "In our tests on 44 magnetic insulators of 3d metals, HSE06 missed the measured gap, mostly an edge of absorption, by 0.7 eV on average, and was usually too wide."}, "notes": ["Whether the gap is direct is judged in the zone of the magnetic cell, which is twice as large as the crystal's primitive cell and folds its bands.", "Excitations within a partly filled d shell can absorb light far below this gap.", "HSE06 with spin–orbit coupling isn't set up here for magnets.", "Spin–orbit coupling, which is left out, may change this gap.", "The remaining notes are on the crystal's structure and ground state.", "r²SCAN+U can choose the wrong magnetic order, or give one to a crystal that really has none."], "values": {"band_gap_eV": 2.84, "gap_type": "indirect", "least_direct_gap_eV": 2.9, "band_gap_with_spin_orbit_eV": null, "sizes_of_the_largest_moments_within_atomic_spheres_μB": {"Cr": 3.09}}, "structure": {"cell": {"a": 5.016, "b": 5.027, "c": 5.645, "alpha": 74.39, "beta": 66.84, "gamma": 85.98}, "sites": [["In", "2i", 0.3915, 0.4189, 0.3446], ["Cr", "1a", 0, 0, 0], ["F", "2i", 0.042, 0.7626, 0.338], ["F", "2i", 0.2482, 0.3769, 0.0551], ["F", "2i", 0.3924, 0.9431, 0.7628]], "relaxed_in": "r²SCAN+U (U = 1 eV on Cr)", "starting_structure": "a calculated one from the Alexandria database"}, "ground_state": {"method": "r²SCAN+U", "program": "dft", "energy_above_hull_meV_per_atom": 32, "band_gap_eV": 1.66, "magnetic_order": "antiferromagnetic"}, "run_times": {"this_property": ["HSE06 single point with band energies (18 atoms, 32 k-points, bands at 4 k-points, spin-polarised): 49 s on 16 vCPUs (AMD EPYC)."]}}